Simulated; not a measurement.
{"subject": "Diffusion of Sb in place of Si, with one Si vacancy, along the coincidence interface of Si-terminated CoSi2(111) with β-Si3N4(0001)", "series": ["Vacancies, alone or with a guest, diffusing along the coincidence interface of Si-terminated CoSi2(111) with β-Si3N4(0001), in which the moving element changes", "Diffusion of Sb in place of Si, with one Si vacancy, along interfaces of CoSi2 (fluorite), in which the liner or cap changes"], "method": "Plane-wave PAW r²SCAN, at a cutoff of 510 eV, with no spin–orbit coupling, zero-point energy, tunnelling or entropy. The periodic cell has 116 sites and one defect, 7.5 Å from its images. Its size is fixed, as are the atoms at its second interface, 15.3 Å away through the CoSi2 and 12.0 Å on the other side. The perfect crystal's cell has 96 sites, and meshes that are about as dense. A learned potential proposed the defect's forms and the hops between them, some of several atoms at once, from 4.5 Å into the CoSi2, where heights are negative, to 1.0 Å beyond the interface. Any Si site of the Si3N4 in that zone counted as the wire's do. The guest wasn't tried on the other sites of the Si3N4 or inside that, where it may lie lower. An optimiser of ours then relaxed on r²SCAN's forces the forms that might be lowest, and the forms and saddles of the lowest routes, aiming at 0.03 eV/Å, on 6 k-points and with a Gaussian smearing of 0.25 eV. Those runs had no spin. It passed by those of the host's hops that the potential, corrected by the case's DFT results, put about 0.3 eV or more under their route's top. Hops in which atoms pass from site to site in a ring round the cell, or that take an antisite about half its width from the rest of the defect, were left out. Each relaxed hop was traced from end to end, in steps that move no atom by more than about 1 Å, so a short one may have no points but its ends and its top. No frequencies were calculated. Each energy is a single point on 42 k-points, with a search for lower electronic states, extrapolated from a smearing of 0.15 eV. There the program solves a few k-points and interpolates to the rest, and the search's trials take a coarser mesh. The other methods are such single points on r²SCAN's deciding structures, on 42 k-points, scaled to their own volume of CoSi2: PBEsol (480 eV, lengths × 0.9993) and RPBE (480 eV, lengths × 1.0144). Lengths, charges and moments are r²SCAN's. A route is a chain of hops that carries Sb on without end, at least partly along the named direction, and its migration barrier is its highest point over that defect's lowest form. A guest and its vacancy or extra atom travel together, within about half the cell's width, so routes on which they part are left out. Of the host's atoms only Si was sent from site to site, so forms and routes with antisites weren't sought, though any that turned up count. They could raise or lower the barrier. Each migration barrier counts from the lowest state in its own cell, so where the interface binds the mover it can have a higher one than the crystal and still carry more.", "known_errors": "In random cases without a gap, a second search, twice as hard and on another potential, changed the easiest direction's value by 0.03 eV on average (2% of the mean value), and by over 0.1 eV in 4 of 32, and the other direction's by 0.02 eV on average (1% of the mean value), and by over 0.1 eV in 3 of 32. In tests, mostly of metals' grain boundaries, a new search in a cell of about twice the area changed the easiest direction's value by 0.15 eV on average (8% of the mean value), and by over 0.1 eV in 7 of 12, and the other direction's by 0.13 eV on average (6% of the mean value), and by over 0.1 eV in 3 of 11. One ordered boundary or interface at 0 K isn't a real one, which is more disordered and has many routes. ", "lab_check": "This sort missed its lab check, of activation energies along wires' interfaces. Differences between liners or caps were off by 0.39 eV, or 128% of their measured size. Real liners and caps are often amorphous, and ours are crystals.", "clean_interface": {"method": "r²SCAN", "surface_cells_of_wire_and_partner": [4, 1], "angle_between_their_shortest_lattice_vectors_deg": 0.0, "wire_strain_percent": 0, "partner_principal_strains_percent": [-1.2, -1.2], "wire_thickness_A": 15.3, "partner_thickness_A": 11.9, "wire_atoms_in_a_full_layer": 12, "wire_atoms_added_at_the_interface": 0, "wires_outer_layers": [{"atoms": 12, "spacing_from_the_partners_first_layer_A": 2.38}], "pairs_across_the_interface": {"Co-N": {"shortest_A": 2.93}, "Co-Si": {"shortest_A": 2.3, "within_2.84_A": {"pairs_per_nm2": 6.1, "mean_A": 2.3}}, "Si-N": {"shortest_A": 1.77, "within_2.18_A": {"pairs_per_nm2": 8.2, "mean_A": 1.8}}, "Si-Si": {"shortest_A": 2.6, "within_2.66_A": {"pairs_per_nm2": 6.1, "mean_A": 2.6}}}, "a_layer_of_the_wire": "It has 3 planes, over which its values are means. The outermost plane is 1.64 Å from the partner's first layer.", "work_of_parting_one_layer_within_the_wire_J_m2": 3.13, "found_by": "learned potentials' searches over translations and the number of the wire's formula units, with the lowest forms relaxed in r²SCAN. The orientation and termination were chosen, and the interface was kept sharp."}, "doubts": ["Some of these results are doubtful; see the notes after them."], "in_the_perfect_crystal": [{"defect": "Sb in place of Si, with one Si vacancy", "searched": {"PET-MAD": {"starts": 105, "forms": 17, "paths": 30}, "r²SCAN": {"forms": 7, "paths": 5}}, "forms": [{"form": "A", "Sb": {"neighbours_A": {"Co": [2.38, 2.39, 2.44, 2.44], "Si": [2.75, 2.75, 2.75, 2.75, 2.83]}, "next_atom_beyond_those_A": 3.71, "Voronoi_volume_A3": 16.2, "from_the_nearest_Si_site_A": 0.13, "Bader_charge_e": 0.3}, "emptiest_Si_site_before_it_was_emptied": {"neighbours_A": {"Co": [2.3, 2.3, 2.3, 2.3], "Si": [2.66, 2.66, 2.66, 2.66, 2.66, 2.66]}, "next_atom_beyond_those_A": 3.76, "Voronoi_volume_A3": 13.5}, "nearest_atom_to_that_site_now_A": 2.14, "Sb_to_that_A": 2.53, "over_the_lowest_form_eV": {"r²SCAN": 0.0}}, {"form": "B", "Sb": {"neighbours_A": {"Co": [2.42, 2.53, 2.54], "Si": [2.65, 2.65, 2.89, 2.89, 3.05]}, "next_atom_beyond_those_A": 3.39, "Voronoi_volume_A3": 18.7, "from_the_nearest_Si_site_A": 0.43, "Bader_charge_e": 0.18}, "emptiest_Si_site_before_it_was_emptied": {"neighbours_A": {"Co": [2.3, 2.3, 2.3, 2.3], "Si": [2.66, 2.66, 2.66, 2.66, 2.66, 2.66]}, "next_atom_beyond_those_A": 3.76, "Voronoi_volume_A3": 13.5}, "nearest_atom_to_that_site_now_A": 2.18, "Sb_to_that_A": 2.32, "host_atoms_well_off_their_sites": 1, "over_the_lowest_form_eV": {"r²SCAN": 0.03}}, {"form": "C", "Sb": {"neighbours_A": {"Co": [2.42, 2.55, 2.57], "Si": [2.64, 2.67, 2.91, 2.91, 3.05]}, "next_atom_beyond_those_A": 3.39, "Voronoi_volume_A3": 19.1, "from_the_nearest_Si_site_A": 0.47, "Bader_charge_e": 0.16}, "emptiest_Si_site_before_it_was_emptied": {"neighbours_A": {"Co": [2.3, 2.3, 2.3, 2.3], "Si": [2.66, 2.66, 2.66, 2.66, 2.66, 2.66]}, "next_atom_beyond_those_A": 3.76, "Voronoi_volume_A3": 13.5}, "nearest_atom_to_that_site_now_A": 2.15, "Sb_to_that_A": 2.28, "host_atoms_well_off_their_sites": 1, "over_the_lowest_form_eV": {"r²SCAN": 0.4}}, {"form": "D", "Sb": {"neighbours_A": {"Co": [2.47, 2.47, 2.48], "Si": [2.64, 2.65, 2.65, 2.91, 2.91, 2.92]}, "next_atom_beyond_those_A": 3.48, "Voronoi_volume_A3": 17.4, "from_the_nearest_Si_site_A": 0.34, "Bader_charge_e": 0.1}, "emptiest_Si_site_before_it_was_emptied": {"neighbours_A": {"Co": [2.3, 2.3, 2.3, 2.3], "Si": [2.66, 2.66, 2.66, 2.66, 2.66, 2.66]}, "next_atom_beyond_those_A": 3.76, "Voronoi_volume_A3": 13.5}, "nearest_atom_to_that_site_now_A": 2.15, "Sb_to_that_A": 3.48, "host_atoms_well_off_their_sites": 1, "over_the_lowest_form_eV": {"r²SCAN": 0.51}}], "main_hops": [{"hop": 1, "between_forms": ["A", "A"], "atoms_that_move_A": [["Sb", 2.4]], "Sb_at_the_top": {"neighbours_A": {"Co": [2.3, 2.31]}, "next_atom_beyond_those_A": 2.96, "Voronoi_volume_A3": 17.6, "Bader_charge_e": 0.41}, "top_over_its_two_ends_eV": {"r²SCAN": [1.47, 1.47]}, "top_over_the_lowest_form_eV": {"r²SCAN": 1.47}}, {"hop": 2, "between_forms": ["D", "C"], "atoms_that_move_A": [["Si", 2.77]], "Si_at_the_top": {"neighbours_A": {"Co": [2.21, 2.8, 2.84], "Si": [2.47, 2.5], "Sb": [2.67]}, "next_atom_beyond_those_A": 3.01, "Voronoi_volume_A3": 16.9, "Bader_charge_e": 0.27}, "top_over_its_two_ends_eV": {"r²SCAN": [1.11, 1.22]}, "top_over_the_lowest_form_eV": {"r²SCAN": 1.62}}], "lowest_route_in_any_direction": {"hops_in_a_repeat": 20, "repeat_A": 3.76, "highest_hop": 2, "migration_barrier_eV": {"r²SCAN": 1.62, "PBEsol": 1.43, "RPBE": 1.36}}}], "at_the_interface": [{"defect": "Sb in place of Si, with one Si vacancy", "searched": {"PET-MAD": {"starts": 457, "forms": 141, "paths": 394}, "r²SCAN": {"forms": 38, "paths": 31, "further_tops_looked_at": 19}}, "forms": [{"form": "A", "Sb": {"height_A": -0.99, "neighbours_A": {"N": [2.07], "Co": [2.46, 2.48, 2.5]}, "next_atom_beyond_those_A": 2.85, "Voronoi_volume_A3": 17.6, "from_the_nearest_Si_site_A": 0.45, "Bader_charge_e": 0.81}, "emptiest_Si_site_before_it_was_emptied": {"height_A": -2.34, "neighbours_A": {"Co": [2.26, 2.27, 2.28, 2.42], "Si": [2.45, 2.51, 2.55, 2.7, 2.73]}, "next_atom_beyond_those_A": 2.97, "Voronoi_volume_A3": 13.2}, "nearest_atom_to_that_site_now_A": 2.03, "Sb_to_that_A": 2.03, "over_the_lowest_form_eV": {"r²SCAN": 0.0}}, {"form": "B", "Sb": {"height_A": -0.79, "neighbours_A": {"N": [2.15], "Co": [2.46], "Si": [2.54]}, "next_atom_beyond_those_A": 2.87, "Voronoi_volume_A3": 18.2, "from_the_nearest_Si_site_A": 1.01, "Bader_charge_e": 0.54}, "emptiest_Si_site_before_it_was_emptied": {"height_A": -2.34, "neighbours_A": {"Co": [2.26, 2.27, 2.28, 2.42], "Si": [2.45, 2.51, 2.55, 2.7, 2.73]}, "next_atom_beyond_those_A": 2.97, "Voronoi_volume_A3": 13.2}, "nearest_atom_to_that_site_now_A": 2.05, "Sb_to_that_A": 2.46, "host_atoms_well_off_their_sites": 1, "over_the_lowest_form_eV": {"r²SCAN": 0.93}}, {"form": "C", "Sb": {"height_A": -2.04, "neighbours_A": {"Co": [2.45, 2.57], "Si": [2.58, 2.63, 2.7, 2.8, 2.99]}, "next_atom_beyond_those_A": 3.16, "Voronoi_volume_A3": 18.9, "from_the_nearest_Si_site_A": 0.98, "Bader_charge_e": 0.05}, "emptiest_Si_site_before_it_was_emptied": {"height_A": -2.25, "neighbours_A": {"Co": [2.3, 2.3, 2.3, 2.35], "Si": [2.65, 2.65, 2.65, 2.67, 2.67, 2.67]}, "next_atom_beyond_those_A": 3.59, "Voronoi_volume_A3": 13.6}, "nearest_atom_to_that_site_now_A": 2.23, "Sb_to_that_A": 3.71, "host_atoms_well_off_their_sites": 1, "over_the_lowest_form_eV": {"r²SCAN": 1.0}}, {"form": "D", "Sb": {"height_A": -1.9, "neighbours_A": {"Co": [2.42, 2.79], "Si": [2.62, 2.63, 2.66]}, "next_atom_beyond_those_A": 3.08, "Voronoi_volume_A3": 20.1, "from_the_nearest_Si_site_A": 1.16, "Bader_charge_e": 0.11}, "emptiest_Si_site_before_it_was_emptied": {"height_A": -0.73, "neighbours_A": {"N": [1.77]}, "next_atom_beyond_those_A": 2.24, "Voronoi_volume_A3": 13.2}, "nearest_atom_to_that_site_now_A": 1.77, "Sb_to_that_A": 1.98, "host_atoms_well_off_their_sites": 1, "over_the_lowest_form_eV": {"r²SCAN": 1.3}}, {"form": "E", "Sb": {"height_A": -1.84, "neighbours_A": {"Co": [2.38, 2.54, 2.75], "Si": [2.54, 2.58, 2.74]}, "next_atom_beyond_those_A": 3.19, "Voronoi_volume_A3": 18.3, "from_the_nearest_Si_site_A": 1.07, "Bader_charge_e": 0.03}, "emptiest_Si_site_before_it_was_emptied": {"height_A": -2.34, "neighbours_A": {"Co": [2.26, 2.27, 2.28, 2.42], "Si": [2.45, 2.51, 2.55, 2.7, 2.73]}, "next_atom_beyond_those_A": 2.97, "Voronoi_volume_A3": 13.2}, "nearest_atom_to_that_site_now_A": 1.62, "Sb_to_that_A": 2.89, "host_atoms_well_off_their_sites": 2, "over_the_lowest_form_eV": {"r²SCAN": 1.49}}], "main_hops": [{"hop": 1, "between_forms": ["E", "B"], "atoms_that_move_A": [["Si", 1.67], ["Sb", 1.44]], "Sb_at_the_top": {"height_A": -1.82, "neighbours_A": {"Co": [2.38, 2.57, 2.78], "Si": [2.53, 2.59, 2.79]}, "next_atom_beyond_those_A": 3.14, "Voronoi_volume_A3": 18.4, "Bader_charge_e": 0.11}, "top_over_its_two_ends_eV": {"r²SCAN": [0.87, 1.44]}, "top_over_the_lowest_form_eV": {"r²SCAN": 2.36}}, {"hop": 2, "between_forms": ["C", "D"], "atoms_that_move_A": [["Si", 2.2]], "Si_at_the_top": {"height_A": -1.17, "neighbours_A": {"Co": [2.09, 2.09]}, "next_atom_beyond_those_A": 2.47, "Voronoi_volume_A3": 14.7, "Bader_charge_e": 0.9}, "top_over_its_two_ends_eV": {"r²SCAN": [1.6, 1.31]}, "top_over_the_lowest_form_eV": {"r²SCAN": 2.61}}, {"hop": 3, "between_forms": ["one that isn't listed", "one that isn't listed"], "atoms_that_move_A": [["Si", 2.87]], "Si_at_the_top": {"height_A": -3.24, "neighbours_A": {"Co": [2.1, 2.1]}, "next_atom_beyond_those_A": 2.61, "Voronoi_volume_A3": 16.0, "Bader_charge_e": 0.75}, "top_over_the_lowest_form_eV": {"r²SCAN": 2.65}}], "lowest_route_along_[-101]": {"hops_in_a_repeat": 27, "repeat_A": {"[-101]": 3.76, "[1-21]": 6.51}, "highest_hop": 3, "migration_barrier_eV": {"r²SCAN": 2.65, "PBEsol": 2.49, "RPBE": 2.27}}, "lowest_route_along_[1-21]": {"hops_in_a_repeat": 27, "repeat_A": {"[-101]": 3.76, "[1-21]": 6.51}, "highest_hop": 3, "migration_barrier_eV": {"r²SCAN": 2.65, "PBEsol": 2.49, "RPBE": 2.27}}}], "result": {"in the perfect crystal": {"migration_barrier_eV": {"r²SCAN": 1.62, "PBEsol": 1.43, "RPBE": 1.36}}, "along [-101]": {"migration_barrier_eV": {"r²SCAN": 2.65, "PBEsol": 2.49, "RPBE": 2.27}}, "along [1-21]": {"migration_barrier_eV": {"r²SCAN": 2.65, "PBEsol": 2.49, "RPBE": 2.27}}, "segregation_energy_eV_negative_if_bound": {"r²SCAN": -1.01, "PBEsol": -0.87, "RPBE": -0.87}, "easiest_top_over_the_lowest_state_in_the_perfect_crystal_eV": {"r²SCAN": 1.64, "PBEsol": 1.62, "RPBE": 1.4}, "easiest_direction_less_the_perfect_crystal_eV": {"r²SCAN": 1.03, "PBEsol": 1.06, "RPBE": 0.91}, "agreement": "The methods agree on the sign. In r²SCAN, PBEsol and RPBE the migration barrier is higher along the interface. They span 0.15 eV, or 14% of the largest.", "with_the_segregation_energy_counted": {"about": "That difference plus the segregation energy is the change in the activation energy of the flux that this defect carries, while it's dilute and in equilibrium with the perfect crystal. A strongly bound one soon fills its sites, and then gains less. Another defect may carry more.", "easiest_direction_less_the_perfect_crystal_eV": {"r²SCAN": 0.02, "PBEsol": 0.18, "RPBE": 0.04}, "agreement": "In PBEsol that flux has a higher activation energy along the interface. In r²SCAN and RPBE the difference is within 0.05 eV of zero. They span 0.16 eV, or 89% of the largest."}, "log10_rates": {"about": "The common logarithm of (kT/h) exp(−E/kT), per second, with that migration barrier as E. The prefactor is assumed, and entropies and correlation are left out, so it may be off by a few powers of ten. It's for a defect that is already there.", "at_100_C": {"easiest direction": {"r²SCAN": -22.9, "PBEsol": -20.7, "RPBE": -17.8, "spread": 5.1}, "perfect crystal": {"r²SCAN": -9.0, "PBEsol": -6.4, "RPBE": -5.5, "spread": 3.5}}, "at_400_C": {"easiest direction": {"r²SCAN": -6.7, "PBEsol": -5.5, "RPBE": -3.8, "spread": 2.9}, "perfect crystal": {"r²SCAN": 1.0, "PBEsol": 2.4, "RPBE": 3.0, "spread": 2.0}}}}, "structures": {"of": "Sb in place of Si, with one Si vacancy, at the interface, relaxed in r²SCAN", "cell_A": [[7.5171, 0.0, 0.0], [-3.7586, 6.51, 0.0], [3.7586, -2.17, 27.2728]], "interface_at_z_A": 13.64, "symbols": "Co Co Co Co N N N N N N N N Si Si Si Si Si Si Si Si Si Si Si Si Si Si Co Co Co Co Co Co Co Co Co Co Co Co Co Co Co Co N N N N N N N N N N N N N N N N N N N N N N N N Si Si Si Si Si Si Si Si Si Si Si Si Si Si Si Si Si Si Si Si Si Si Si Si Si Si Si Si Si Si Si Si Si Si Si Si Si Si Si Si Si Si Si Si Si Si Si Si Sb", "lowest_form_A": [[-0.0, 4.34, 27.21], [9.51, 0.84, 27.04], [7.25, -2.15, 27.04], [5.78, 1.31, 27.04], [-0.0, 4.34, 23.22], [6.12, 1.93, 23.26], [2.78, 4.34, 23.26], [2.37, 0.25, 23.26], [3.76, 2.17, 24.77], [8.94, -1.88, 24.66], [8.43, 2.18, 24.66], [5.17, -0.29, 24.66], [5.54, -0.91, 26.28], [3.76, 2.17, 26.64], [9.3, -1.26, 26.28], [7.71, 2.17, 26.28], [0.17, 2.18, 0.62], [-1.96, 5.28, 0.62], [3.76, 2.17, 0.52], [1.78, 5.57, 0.62], [7.67, 2.65, 23.22], [5.14, -1.19, 23.22], [9.73, -1.46, 23.22], [3.59, 3.98, 24.78], [2.27, 1.12, 24.78], [5.4, 1.41, 24.78], [-1.91, 5.35, 2.89], [0.04, 2.15, 2.87], [1.83, 5.43, 2.88], [3.74, 2.14, 2.87], [-0.01, 4.27, 5.97], [1.85, 1.04, 5.95], [3.73, 4.28, 5.97], [5.61, 1.03, 5.93], [1.88, 3.2, 9.1], [3.66, -0.11, 8.97], [5.63, 3.11, 9.03], [7.46, -0.07, 9.01], [3.99, 1.79, 11.97], [5.44, -0.64, 12.15], [0.43, 2.2, 12.13], [5.48, 5.16, 12.07], [-0.03, 4.4, 14.4], [6.19, 1.94, 14.54], [2.7, 4.34, 14.59], [2.33, 0.29, 14.51], [3.77, 2.2, 15.91], [5.12, 4.6, 15.9], [1.01, 2.21, 15.94], [5.13, -0.18, 15.94], [-0.0, 4.37, 17.36], [6.15, 1.96, 17.41], [2.77, 4.38, 17.42], [2.36, 0.25, 17.4], [3.76, 2.19, 18.86], [5.13, 4.6, 18.84], [1.0, 2.17, 18.85], [5.15, -0.2, 18.86], [0.0, 4.35, 20.3], [6.14, 1.95, 20.34], [2.77, 4.37, 20.34], [2.36, 0.23, 20.33], [3.76, 2.18, 21.81], [5.13, 4.59, 21.77], [0.98, 2.16, 21.78], [5.16, -0.22, 21.78], [3.69, -0.01, 2.11], [1.91, 3.26, 2.11], [7.5, -0.04, 2.2], [5.64, 3.18, 2.11], [1.88, 1.03, 3.66], [-0.01, 4.3, 3.66], [5.64, 1.08, 3.65], [3.72, 4.3, 3.67], [1.86, 5.37, 5.18], [3.73, 2.12, 5.18], [-1.9, 5.36, 5.19], [-0.02, 2.11, 5.17], [3.73, -0.06, 6.68], [1.86, 3.2, 6.77], [7.49, -0.05, 6.71], [5.62, 3.18, 6.72], [3.73, 4.25, 8.27], [5.57, 0.96, 8.23], [-0.02, 4.23, 8.27], [1.82, 1.03, 8.24], [1.83, 5.4, 9.81], [3.74, 2.06, 9.72], [-1.98, 5.3, 9.73], [0.04, 2.09, 9.78], [5.82, 3.06, 11.27], [7.54, 0.04, 11.34], [3.49, -0.18, 11.18], [6.01, 1.3, 12.94], [0.05, 4.34, 12.52], [2.01, 0.83, 12.87], [0.25, 2.62, 14.42], [5.19, -1.04, 14.42], [5.83, 5.1, 14.38], [3.56, 3.89, 15.97], [2.39, 1.2, 15.95], [5.33, 1.52, 15.96], [0.2, 2.67, 17.39], [5.13, -1.12, 17.39], [5.94, 5.05, 17.37], [3.56, 3.89, 18.87], [2.39, 1.16, 18.87], [5.34, 1.51, 18.87], [7.72, 2.65, 20.31], [5.13, -1.13, 20.31], [9.7, -1.48, 20.3], [3.57, 3.88, 21.8], [2.38, 1.16, 21.8], [5.32, 1.49, 21.8], [3.33, 4.06, 12.64]], "top_of_the_easiest_route_A": [[-0.0, 4.34, 27.21], [9.51, 0.84, 27.04], [7.25, -2.15, 27.04], [5.78, 1.31, 27.04], [-0.0, 4.34, 23.22], [6.12, 1.93, 23.26], [2.78, 4.34, 23.26], [2.37, 0.25, 23.26], [3.76, 2.17, 24.77], [8.94, -1.88, 24.66], [8.43, 2.18, 24.66], [5.17, -0.29, 24.66], [5.54, -0.91, 26.28], [3.76, 2.17, 26.64], [9.3, -1.26, 26.28], [7.71, 2.17, 26.28], [0.17, 2.18, 0.62], [-1.96, 5.28, 0.62], [3.76, 2.17, 0.52], [1.78, 5.57, 0.62], [7.67, 2.65, 23.22], [5.14, -1.19, 23.22], [9.73, -1.46, 23.22], [3.59, 3.98, 24.78], [2.27, 1.12, 24.78], [5.4, 1.41, 24.78], [-1.84, 5.37, 2.89], [0.09, 2.2, 2.88], [1.88, 5.46, 2.86], [3.8, 2.18, 2.84], [0.13, 4.37, 6.1], [1.94, 1.1, 5.89], [3.84, 4.34, 5.94], [5.72, 1.11, 5.84], [2.15, 3.04, 9.19], [3.82, -0.39, 8.69], [5.84, 3.07, 8.92], [7.57, -0.12, 8.95], [3.21, 2.2, 11.92], [5.4, -0.74, 12.16], [0.38, 2.08, 12.22], [5.32, 5.09, 12.19], [-0.07, 4.32, 14.43], [6.09, 1.9, 14.6], [2.72, 4.38, 14.56], [2.31, 0.22, 14.57], [3.7, 2.18, 15.95], [5.08, 4.55, 15.95], [0.95, 2.17, 15.95], [5.06, -0.22, 15.95], [-0.05, 4.33, 17.38], [6.1, 1.93, 17.43], [2.72, 4.36, 17.43], [2.32, 0.21, 17.42], [3.72, 2.17, 18.88], [5.09, 4.57, 18.87], [0.96, 2.15, 18.86], [5.11, -0.22, 18.87], [-0.02, 4.34, 20.31], [6.12, 1.94, 20.34], [2.74, 4.35, 20.35], [2.34, 0.22, 20.34], [3.74, 2.17, 21.81], [5.12, 4.58, 21.78], [0.97, 2.15, 21.78], [5.14, -0.23, 21.78], [3.74, 0.02, 2.1], [1.95, 3.3, 2.09], [7.56, 0.0, 2.19], [5.69, 3.21, 2.09], [1.93, 1.06, 3.62], [0.06, 4.35, 3.7], [5.7, 1.12, 3.59], [3.77, 4.34, 3.64], [1.97, 5.42, 5.16], [3.83, 2.19, 5.12], [-1.8, 5.41, 5.18], [0.09, 2.21, 5.17], [3.84, 0.08, 6.52], [2.04, 3.2, 6.77], [7.58, 0.0, 6.66], [5.72, 3.23, 6.67], [3.92, 4.19, 8.23], [5.67, 0.95, 8.13], [0.25, 3.96, 8.34], [1.97, 0.96, 8.17], [1.94, 5.4, 9.72], [-1.89, 5.28, 9.8], [0.2, 1.96, 9.81], [7.5, -0.08, 11.31], [1.72, 3.62, 11.3], [3.43, 0.78, 10.4], [3.37, 4.36, 12.93], [6.05, 1.1, 13.08], [-0.13, 4.43, 12.54], [1.98, 0.66, 12.91], [0.17, 2.55, 14.44], [5.12, -1.1, 14.44], [5.78, 5.04, 14.43], [3.51, 3.86, 15.98], [2.34, 1.16, 15.98], [5.25, 1.48, 16.01], [0.15, 2.63, 17.4], [5.08, -1.15, 17.41], [5.9, 5.01, 17.4], [3.52, 3.87, 18.88], [2.35, 1.14, 18.88], [5.3, 1.49, 18.9], [7.69, 2.64, 20.32], [5.11, -1.15, 20.32], [9.68, -1.49, 20.32], [3.56, 3.87, 21.8], [2.37, 1.16, 21.8], [5.31, 1.48, 21.81], [5.45, 2.85, 11.26]]}, "notes_on_the_results": {"doubts": ["For Sb in place of Si, with one Si vacancy, at the interface: its route along [-101] passes a form with an atom on another element's site, and such routes weren't sought systematically.", "For Sb in place of Si, with one Si vacancy, at the interface: its route along [1-21] passes a form with an atom on another element's site, and such routes weren't sought systematically.", "This cell is only 7.5 Å wide, so its energies depend on the coverage. "]}, "run_times": ["search for forms and paths on the learned potential PET-MAD, 3 runs (95 to 115 atoms): 30 to 6,322 s each on 16 vCPUs (AMD EPYC, AMD EPYC 9755, Intel Xeon 6975P-C).", "r²SCAN relaxations of forms, paths and saddles in the DFT code, 26 runs (95 to 115 atoms): 9 to 156 s each on one H100.", "force constants on the learned potential PET-MAD, from which DFT's optimiser starts, 19 runs (95 to 115 atoms): 44 to 282 s each on 8 vCPUs (AMD EPYC, AMD EPYC 9755, Intel Xeon).", "search for forms and paths on the learned potential PET-MAD, 24 runs (95 to 115 atoms): 2 to 1,256 s each on 8 vCPUs (AMD EPYC, AMD EPYC 9755, Intel Xeon).", "r²SCAN single point, with a search for lower electronic states, in the DFT code, 16 runs (95 to 116 atoms): 340 to 1,404 s each on 8 vCPUs (AMD EPYC, AMD EPYC 9755).", "PBEsol stresses of the perfect crystal, for its lattice, in the DFT code (3 atoms): 6 s on 16 vCPUs (AMD EPYC).", "PBEsol single point, with a search for lower electronic states, in the DFT code, 8 runs (95 to 116 atoms): 219 to 787 s each on 8 vCPUs (AMD EPYC, AMD EPYC 9755).", "RPBE stresses of the perfect crystal, for its lattice, in the DFT code (3 atoms): 6 s on 16 vCPUs (AMD EPYC).", "RPBE single point, with a search for lower electronic states, in the DFT code, 8 runs (95 to 116 atoms): 174 to 937 s each on 8 vCPUs (AMD EPYC, AMD EPYC 9755).", "r²SCAN relaxations of forms, paths and saddles in the DFT code, 4 runs (95 atoms): 140 to 705 s each on 8 vCPUs (AMD EPYC, AMD EPYC 9755)."]}